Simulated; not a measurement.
{"formula": "V(SO4)2", "space_group": "P1", "property": "spontaneous polarisation and its reversal", "method": {"name": "r²SCAN+U (U = 1 eV on V), by the Berry phase along a path from a relaxed non-polar structure, at 0 K", "program": "The DFT code, with our own scripts for that structure, the path, the branch and the barrier", "known_error": "The error of these figures isn't known, since our tests against measurement counted no such run."}, "notes": ["Of five far references that were found, DFT was given only the two that a learned potential, PET-OMat, chose after relaxing each itself. No value here is the potential's.", "References were sought only in the crystal's primitive cell. An antipolar order that needs a larger cell wasn't tried, and could lie far lower, even below the crystal.", "The search can miss a real ferroelectric, as in our tests it did NaNO₂, which reverses by turning its groups.", "The remaining notes are on the crystal's structure and ground state.", "r²SCAN+U can choose the wrong magnetic order, or give one to a crystal that really has none.", "A U can give moments to a compound with one d electron that really has none, as it does the metal SrVO₃, and VO₂, whose ions really pair.", "With a U, an order of the d orbitals can distort a crystal far more than it really does."], "caution": "Some of these results are doubtful; see the notes after them.", "structure": {"cell": {"a": 8.161, "b": 8.216, "c": 8.699, "alpha": 117.21, "beta": 90.6, "gamma": 119.67}, "sites": [["V", "1a", 0, 0, 0], ["V", "1a", 0.1926, 0.4248, 0.6232], ["V", "1a", 0.4939, 0.9918, 0.4883], ["S", "1a", 0.1074, 0.4914, 0.3037], ["S", "1a", 0.3066, 0.2103, 0.8011], ["S", "1a", 0.3687, 0.1959, 0.3062], ["S", "1a", 0.5879, 0.9146, 0.8116], ["S", "1a", 0.8207, 0.9457, 0.3181], ["S", "1a", 0.8854, 0.5031, 0.818], ["O", "1a", 0.0828, 0.5624, 0.7806], ["O", "1a", 0.1383, 0.3233, 0.1671], ["O", "1a", 0.1564, 0.055, 0.8521], ["O", "1a", 0.1916, 0.0081, 0.1381], ["O", "1a", 0.1973, 0.2925, 0.7522], ["O", "1a", 0.2001, 0.5433, 0.4879], ["O", "1a", 0.2446, 0.7014, 0.3137], ["O", "1a", 0.2897, 0.2608, 0.4588], ["O", "1a", 0.322, 0.0609, 0.6314], ["O", "1a", 0.4491, 0.0789, 0.3386], ["O", "1a", 0.474, 0.6772, 0.7536], ["O", "1a", 0.4859, 0.3873, 0.9435], ["O", "1a", 0.5126, 0.37, 0.2885], ["O", "1a", 0.5255, 0.0385, 0.9382], ["O", "1a", 0.5589, 0.9151, 0.6351], ["O", "1a", 0.6109, 0.8628, 0.3151], ["O", "1a", 0.722, 0.3041, 0.6504], ["O", "1a", 0.8004, 0.0025, 0.8658], ["O", "1a", 0.8334, 0.9501, 0.1457], ["O", "1a", 0.8674, 0.6859, 0.8388], ["O", "1a", 0.8847, 0.484, 0.9718], ["O", "1a", 0.8868, 0.8229, 0.3344], ["O", "1a", 0.9074, 0.4221, 0.2791], ["O", "1a", 0.9323, 0.184, 0.469]], "relaxed_in": "r²SCAN+U (U = 1 eV on V)", "starting_structure": "a calculated one from the Materials Project"}, "values": {"spontaneous_polarisation_μC_per_cm2": null, "switching_barrier_upper_bound_meV_per_atom": null, "polar_well_depth_upper_bound_meV_per_atom": null, "ideal_switching_field_upper_bound_MV_per_cm": null}, "ground_state": {"method": "r²SCAN+U", "program": "dft", "energy_above_hull_meV_per_atom": 18, "magnetic_order": "ferromagnetic", "kind_of_order_is_decided_in_this_method": false}, "notes_on_the_results": {"notes": ["Those differ slightly, which adds to the error of any difference between the runs, and can by itself fail a check.", "This run failed a check, so its figures are only in these notes, as calculated, and aren't given as values. The route that was found is so long and so high that it says little of the crystal's own polarisation.", "The polarisation came out as 34.9 μC/cm², along [0.52 1 −0.05]. The polarisation is the change from the reference, a non-polar structure halfway to the reversed crystal, on the one branch that the Berry phase follows over 10 points of a path from there to the crystal, which are interpolated and not relaxed. It is the charge that this route carries, and one that moves other atoms, or turns whole molecules, can give another size or the opposite sign.", "Relaxed with its symmetry held, the reference has space group P-1, and came out 28.3 meV per atom above the crystal.", "With its own axes and origin, it has a = 7.868 Å, b = 8.578 Å, c = 8.923 Å, alpha = 64.35°, beta = 67.02° and gamma = 63.84°, with V at 1a (0, 0, 0), V at 2i (0.1571, 0.6578, 0.5457), S at 2i (0.0623, 0.2772, 0.7329), S at 2i (0.1772, 0.0616, 0.242), S at 2i (0.481, 0.5289, 0.7465), O at 2i (0.0467, 0.3091, 0.5628), O at 2i (0.0551, 0.076, 0.1346), O at 2i (0.0671, 0.2288, 0.2956), O at 2i (0.1175, 0.4228, 0.7265), O at 2i (0.1229, 0.7388, 0.1308), O at 2i (0.1585, 0.9032, 0.3983), O at 2i (0.2041, 0.0925, 0.797), O at 2i (0.3238, 0.6644, 0.6535), O at 2i (0.3475, 0.5425, 0.4127), O at 2i (0.3708, 0.0501, 0.1469), O at 2i (0.4368, 0.3687, 0.8666) and O at 2i (0.4397, 0.3764, 0.2155).", "From the reference to the crystal, the crystal's sites move along the polarisation by V1 +2.36, V2 −0.01, V3 +0.02, S1 +0.11, S2 −0.50, S3 +0.45, S4 −0.19, S5 +0.27, S6 −0.15, O1 +0.08, O2 −0.47, O3 −0.69, O4 +1.05, O5 −0.34, O6 +0.44, O7 +0.24, O8 −0.05, O9 −0.51, O10 +0.13, O11 −0.28, O12 −1.05, O13 +0.61, O14 +0.12, O15 −0.19, O16 +0.07, O17 −0.26, O18 −0.48, O19 +0.12, O20 −0.11, O21 −0.02, O22 +0.47, O23 +0.38 and O24 +0.72 Å, measured from the mean of the O atoms.", "Barrier to reversal: at most 221 meV per atom, at 47% of the way from the crystal to the reference. The points between the two are interpolated and not relaxed, so the hump may be far smaller or absent on a better path, and another route could be easier. Without the hump, the barrier would be the reference's own height.", "Ideal switching field: at most 329 MV/cm, from the path's steepest slope of the energy against the polarisation, with the whole crystal turning over at once. Real crystals switch at far lower fields, by moving the walls between domains, if they don't break down first.", "The path has a gap at every point that was calculated, and the reference's is 1.16 eV.", "Another reference, in space group P-1, lies 42.0 meV per atom above the crystal. It gives no polarisation, since its moments aren't the crystal's.", "The search found only far references, which take a large shear, or a shift of over 1.2 Å for some atom or 0.56 Å as a root mean square. A real crystal may well not switch by so long a route.", "With a U this crystal's electrons have several states, which weren't searched again in the reference. That could therefore lie lower, so its energy, the well's depth and the field aren't given as values. Where a reference slides back into the crystal, it is relaxed again from a symmetric filling of the orbitals, which can leave it tens of meV per atom too high.", "The remaining notes are on the crystal's structure and ground state.", "The crystal's relaxation began in space group R3 with 33 atoms in the primitive cell, and didn't keep that symmetry.", "The crystal lies 18 meV per atom above another structure of this formula, one from the Materials Project in space group Pbca.", "The magnetic order is undecided, since the lowest states are too close to rank with confidence.", "The gap depends on the order: in r²SCAN+U and on the same k-points, another state, with opposed spins and no net moment, has a gap that is 0.11 eV wider."]}, "run_times": {"this_property": ["The learned potential PET-OMat, screening of polarisation-switching paths (33 atoms, 5 paths): 56 s on 4 vCPUs (Intel Xeon).", "r²SCAN+U relaxation, 6 runs (33 atoms, 48 k-points, spin-polarised): from 34 s (2 steps) to 6.0 min (27 steps) on 16 vCPUs (AMD EPYC), summing to 16 min.", "r²SCAN+U single point (33 atoms, 100 k-points, spin-polarised): 2.8 min on 16 vCPUs (AMD EPYC).", "r²SCAN+U single point, 2 runs (33 atoms, spin-polarised): 55 s (90 k-points) and 81 s (100 k-points) on 16 vCPUs (AMD EPYC).", "r²SCAN+U single point with band energies, 4 runs (33 atoms, spin-polarised): from 2.3 min (100 k-points, bands at 69 k-points) to 3.3 min (90 k-points, bands at 199 k-points) on 16 vCPUs (AMD EPYC), summing to 11 min.", "r²SCAN+U single point with Berry-phase polarisation, 9 runs (33 atoms, 36 k-points, spin-polarised): 31 to 41 s each on 16 vCPUs (AMD EPYC), summing to 5.4 min.", "r²SCAN+U single point with Berry-phase polarisation (33 atoms, 36 k-points, spin-polarised): 2.6 min on 16 vCPUs (AMD EPYC).", "Together these used 11 vCPU-hours."]}}